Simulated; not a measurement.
{"series": "Mo on Al's site in Al2O3, at each charge, as a scatterer of heat", "what_changes": "the charge", "about": "These values are gathered from the members' own records, and the series may have further members that aren't given here. A pair of members is compared in the methods that have both. The methods disagree on it if two put it in opposite orders, each by more than any stated margin, and it's otherwise too close to tell if one is within that margin. Signs are counted likewise. A percentage is null where the mean size is within the margin. Agreement between methods doesn't show that they're right.", "quantities": [{"quantity": "the thermal resistivity that 1e20 defects per cm³ add at 300 K, in m K/kW", "methods_and_checks": ["Each value is from VASP's force constants in that method, our T-matrix for one defect, and phono3py's Boltzmann equation, with our own sum over the three lowest branches. HSE06 and PBEsol take part of their force constants from r²SCAN, so the three aren't independent. Scattering by free carriers is left out, and for dopants that give them the measured added resistivity is typically four times r²SCAN's. For other impurities r²SCAN's is typically off by a factor of 1.6, either way. Both missed our pass mark of 1.5. Defects nearly always lower the conductivity, so the tally of signs says little here."], "members": [{"member": "a charge of +3", "r²SCAN": 12.9, "HSE06": 13.1, "PBEsol": 13.6}, {"member": "a charge of 0", "r²SCAN": 7.48, "HSE06": 7.24, "PBEsol": 7.79}], "agreement": {"all methods": {"on_each_member's_sign": {"agree": 2, "disagree": 0}, "on_each_pair's_order": {"agree": 1, "disagree": 0}}, "HSE06 against r²SCAN": {"on_each_member's_sign": {"agree": 2, "disagree": 0}, "on_each_pair's_order": {"agree": 1, "disagree": 0}, "mean_difference": -0.02, "mean_absolute_difference_as_percent_of_the_mean_size": 2.2, "mean_absolute_difference_in_changes_between_members_as_percent_of_their_mean_size": 8.1}, "PBEsol against r²SCAN": {"on_each_member's_sign": {"agree": 2, "disagree": 0}, "on_each_pair's_order": {"agree": 1, "disagree": 0}, "mean_difference": 0.505, "mean_absolute_difference_as_percent_of_the_mean_size": 5.0, "mean_absolute_difference_in_changes_between_members_as_percent_of_their_mean_size": 7.2}}}, {"quantity": "the fall in the conductivity, as a mean over directions, at 300 K with 1e20 defects per cm³, in per cent", "methods_and_checks": ["Each value is from VASP's force constants in that method, our T-matrix for one defect, and phono3py's Boltzmann equation, with our own sum over the three lowest branches. HSE06 and PBEsol take part of their force constants from r²SCAN, so the three aren't independent. Scattering by free carriers is left out, and for dopants that give them the measured added resistivity is typically four times r²SCAN's. For other impurities r²SCAN's is typically off by a factor of 1.6, either way. Both missed our pass mark of 1.5. Defects nearly always lower the conductivity, so the tally of signs says little here."], "members": [{"member": "a charge of +3", "r²SCAN": 33.4, "HSE06": 32.5, "PBEsol": 32.8}, {"member": "a charge of 0", "r²SCAN": 22.5, "HSE06": 21.0, "PBEsol": 21.9}], "agreement": {"margin": 1.0, "all methods": {"on_each_member's_sign": {"agree": 2, "disagree": 0}, "on_each_pair's_order": {"agree": 1, "disagree": 0}}, "HSE06 against r²SCAN": {"on_each_member's_sign": {"agree": 2, "disagree": 0}, "on_each_pair's_order": {"agree": 1, "disagree": 0}, "mean_difference": -1.2, "mean_absolute_difference_as_percent_of_the_mean_size": 4.3, "mean_absolute_difference_in_changes_between_members_as_percent_of_their_mean_size": 5.5}, "PBEsol against r²SCAN": {"on_each_member's_sign": {"agree": 2, "disagree": 0}, "on_each_pair's_order": {"agree": 1, "disagree": 0}, "mean_difference": -0.6, "mean_absolute_difference_as_percent_of_the_mean_size": 2.1, "mean_absolute_difference_in_changes_between_members_as_percent_of_their_mean_size": 0.0}}}, {"quantity": "the guest's mean stiffness against being moved alone, as a change in per cent from that of the atom that it replaces", "methods_and_checks": ["Each value is from VASP's force constants in that method, our T-matrix for one defect, and phono3py's Boltzmann equation, with our own sum over the three lowest branches. HSE06 and PBEsol take part of their force constants from r²SCAN, so the three aren't independent. Scattering by free carriers is left out, and for dopants that give them the measured added resistivity is typically four times r²SCAN's. For other impurities r²SCAN's is typically off by a factor of 1.6, either way. Both missed our pass mark of 1.5."], "members": [{"member": "a charge of +3", "r²SCAN": 90.0, "HSE06": 102.0, "PBEsol": 93.0}, {"member": "a charge of 0", "r²SCAN": 55.0, "HSE06": 60.0, "PBEsol": 57.0}], "agreement": {"margin": 2.0, "all methods": {"on_each_member's_sign": {"agree": 2, "disagree": 0}, "on_each_pair's_order": {"agree": 1, "disagree": 0}}, "HSE06 against r²SCAN": {"on_each_member's_sign": {"agree": 2, "disagree": 0}, "on_each_pair's_order": {"agree": 1, "disagree": 0}, "mean_difference": 8.5, "mean_absolute_difference_as_percent_of_the_mean_size": 11.7, "mean_absolute_difference_in_changes_between_members_as_percent_of_their_mean_size": 20.0}, "PBEsol against r²SCAN": {"on_each_member's_sign": {"agree": 2, "disagree": 0}, "on_each_pair's_order": {"agree": 1, "disagree": 0}, "mean_difference": 2.5, "mean_absolute_difference_as_percent_of_the_mean_size": 3.4, "mean_absolute_difference_in_changes_between_members_as_percent_of_their_mean_size": 2.9}}}]}